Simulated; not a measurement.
{"formula": "PtAu2", "space_group": "C2/m", "property": "band gap", "method": {"name": "HSE06, without phonons or spin–orbit coupling", "program": "dft", "known_error": "In our tests HSE06 closed several narrow gaps, of up to 0.3 eV, and an optical one of 0.75 eV. A zero can also be false where the real crystal has a lower symmetry."}, "caution": "The crystal's structure or ground state is in some doubt; see the notes after the results.", "values": {"band_gap_eV": 0.0, "band_gap_with_spin_orbit_eV": null}, "structure": {"cell": {"a": 9.408, "b": 2.872, "c": 8.169, "beta": 114.53}, "sites": [["Pt", "4i", 0.1691, 0, 0.0787], ["Au", "4i", 0.1666, 0, 0.5885], ["Au", "4i", 0.4965, 0, 0.7557]], "relaxed_in": "r²SCAN", "starting_structure": "a calculated one from the Alexandria database"}, "ground_state": {"method": "r²SCAN", "program": "dft", "energy_above_hull_meV_per_atom": 26, "band_gap_eV": 0.0, "band_gap_with_spin_orbit_eV": 0.0, "magnetic_order": "none"}, "notes_on_the_results": {"notes": ["HSE06 with spin–orbit coupling wasn't run, since so plain a metal would have no gap with it either.", "The remaining notes are on the crystal's structure and ground state.", "Another structure of this formula, one from Alexandria in space group P-3m1, lies 14 meV per atom below the crystal."]}, "run_times": {"this_property": ["HSE06 single point with band energies (6 atoms, 180 k-points, bands at 10 k-points): 25 s on 16 vCPUs (Intel Xeon)."]}}